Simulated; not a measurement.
{"formula": "YRh2Zn10", "space_group": "Fmmm", "property": "relaxed structure and formation energy", "method": {"name": "r²SCAN", "program": "dft", "known_error": "On alloys and other crystals with few anions or none in our tests, it missed measured formation enthalpies by 0.05 eV per atom and volumes by 1.5% on average. Its competing phases and elements may have used any of our builds. Put on one zero, their energies agreed within 0.13 meV per atom in nine of ten, but about one magnetic run in fifty ended in another state."}, "notes": ["A learned potential took the relaxation's first steps, and DFT finished it. No distortion of lower symmetry was looked for, except any that an order of spins or orbitals brings, so the crystal may be unstable against one.", "The hull is built from a list of measured and predicted phases of these elements, in the same method. Most of those were relaxed by a learned potential and then loosely by DFT, which in a few left the potential's cell as it was.", "In our tests the cohesive energies of 22 transition metals missed by 0.4 eV per atom on average, and a compound carries its elements' errors in proportion.", "The states at the Fermi level are averaged over about 0.1 eV.", "A label such as Zn1 counts that element's sites, in the structure's order.", "The formation energy is relative to hcp Y (ferromagnetic in r²SCAN, unlike the real metal; the moments lower that metal by about 40 meV per Y atom), fcc Rh and hcp Zn.", "Our list of phases has no other structure of this formula, so none was compared."], "values": {"formation_energy_eV_per_atom": -0.297, "energy_above_hull_meV_per_atom": 96, "cohesive_energy_eV_per_atom": 2.58, "band_gap_eV": 0.0, "states_at_fermi_level_per_eV_per_atom": 0.43, "unenhanced_sommerfeld_coefficient_mJ_per_K2_per_mol_of_atoms": 1.0, "density_g_per_cm3": 7.86, "volume_Å3_per_atom": 15.41, "magnetic_order": "none", "dimensions_of_bonding": 3, "is_polar": false, "nearest_neighbours_Å": {"Rh–Zn": 2.55, "Zn–Zn": 2.56, "Y–Zn": 3.01}, "neighbours": {"Y": "16 Zn (4 at 3.01, 8 at 3.28 and 4 at 3.35 Å) and 4 Rh at 3.33 Å", "Rh": "8 Zn (4 at 2.55 and 4 at 2.62 Å), 2 Rh at 2.68 Å and 2 Y at 3.33 Å [icosahedron]", "Zn1": "10 Zn (4 at 2.56, 2 at 2.68 and 4 at 2.75 Å) and 2 Y at 3.35 Å [icosahedron]", "Zn2": "2 Rh at 2.55 Å, 8 Zn at 2.56 to 2.91 Å and 2 Y at 3.28 Å", "Zn3": "2 Rh at 2.62 Å, 9 Zn at 2.63 to 3.19 Å and 1 Y at 3.01 Å"}, "lowest_mixture_of_other_formulas": [{"formula": "RhZn3", "space_group": "I4/mmm", "share_of_atoms": 0.431, "formation_energy_eV_per_atom": -0.386, "structure_is_from": "Alexandria"}, {"formula": "Y2Zn17", "space_group": "R-3m", "share_of_atoms": 0.292, "formation_energy_eV_per_atom": -0.283, "structure_is_from": "the Materials Project"}, {"formula": "YRhZn4", "space_group": "F-43m", "share_of_atoms": 0.277, "formation_energy_eV_per_atom": -0.519, "structure_is_from": "Alexandria"}], "energy_above_that_mixture_meV_per_atom": 96}, "structure": {"cell": {"a": 5.369, "b": 12.264, "c": 12.169}, "sites": [["Y", "4a", 0, 0, 0], ["Rh", "8d", 0.25, 0, 0.25], ["Zn", "8e", 0.25, 0.25, 0], ["Zn", "16m", 0, 0.1087, 0.3905], ["Zn", "16m", 0, 0.1691, 0.1792]], "relaxed_in": "r²SCAN", "before_relaxation": {"source": "a calculated one from the Alexandria database", "space_group": "Fmmm", "cell": {"a": 5.466, "b": 12.328, "c": 12.349}, "sites": [["Y", "4a", 0, 0, 0], ["Rh", "8d", 0.25, 0, 0.25], ["Zn", "8e", 0.25, 0.25, 0], ["Zn", "16m", 0, 0.1085, 0.3907], ["Zn", "16m", 0, 0.1694, 0.1785]]}}, "notes_on_the_results": {"notes": ["No lower state came from starting with parallel or opposed spins."]}, "run_times": {"relaxation_and_ground_state": ["The learned potential PET-MAD, first guess at the structure, which DFT may not use (13 atoms): 10 s on 4 vCPUs (Intel Xeon).", "r²SCAN single point, 6 runs (13 atoms): from 9 s (45 k-points, spin-polarised) to 22 s (160 k-points, spin-polarised, light settings) on 4 vCPUs (Intel Xeon), summing to 85 s.", "r²SCAN single point, 6 runs: from 11 s (13 atoms, 160 k-points, spin-polarised, light settings) to 2.0 min (26 atoms, 96 k-points, spin-polarised, light settings) on 16 vCPUs (Intel Xeon), summing to 3.8 min.", "r²SCAN relaxation (13 atoms, 240 k-points, 6 steps): 24 s on 16 vCPUs (Intel Xeon).", "r²SCAN single point with band energies (13 atoms, 256 k-points, bands at 223 k-points): 21 s on 16 vCPUs (Intel Xeon).", "Together these used 80 vCPU-minutes."]}}